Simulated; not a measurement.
{"formula": "MgFe5", "space_group": "F-43m", "property": "plasma frequency and Fermi velocity", "method": {"name": "r²SCAN", "program": "The DFT code and BoltzTraP2 26.3.1", "known_error": "In our tests on 28 metals, its plasma frequencies missed the measured ones by 13% in the median and were mostly too high, most of all in the magnets Fe and FeSn, at 1.7 and 2.6 times the measured."}, "notes": ["BoltzTraP2 interpolated the bands from 560 irreducible k-points. The sums over the Fermi surface are at 300 K, without spin–orbit coupling. The plasma frequency is Drude's, unscreened. All electrons are taken to have one mean free path λ, which isn't calculated. Correlations that make electrons heavier are left out.", "These are the figures of the magnetic order that is given, and can change much with that order.", "The remaining notes are on the crystal's structure and ground state.", "r²SCAN puts the magnetic metals Cr, Fe and Co too low in energy beside many of their compounds, so one that has been made can seem unstable, most of all where that element is among its competing phases.", "r²SCAN can give a metal moments that are too large, or that the real one lacks, and can choose the wrong order."], "values": {"plasma_frequency_eV": 4.86, "rms_fermi_velocity_1e5_m_per_s": 2.72, "resistivity_times_mean_free_path_1e-16_ohm_m2": 9.68, "spin_polarisation_of_current_percent": 71}, "structure": {"cell": {"a": 6.825}, "sites": [["Mg", "4a", 0, 0, 0], ["Fe", "4c", 0.25, 0.25, 0.25], ["Fe", "16e", 0.624, 0.624, 0.624]], "relaxed_in": "r²SCAN", "starting_structure": "a calculated one from the Alexandria database"}, "ground_state": {"method": "r²SCAN", "program": "dft", "energy_above_hull_meV_per_atom": 194, "magnetic_order": "ferromagnetic"}, "notes_on_the_results": {"notes": ["The mean plasma frequency is 4.49 eV for the majority spin and 1.86 eV for the minority spin, which add in squares. In these sums the two spins have 0.14 and 1.48 states per eV and atom, with root-mean-square velocities of 8.40 and 1.09 × 10⁵ m/s. With one relaxation time, the current's spin polarisation is 71%, in favour of the majority spin."]}, "run_times": {"this_property": ["r²SCAN single point with band energies, 2 runs (6 atoms, 10×10×10 k-mesh, spin-polarised): 18 s (bands at 45 k-points) and 24 s (bands at 104 k-points) on 4 vCPUs (Intel Xeon).", "r²SCAN single point with band energies, 5 runs (6 atoms, 10×10×10 k-mesh, spin-polarised): from 9 s to 33 s (both of those: bands at 320 k-points) on 16 vCPUs, summing to 88 s.", "BoltzTraP2, band interpolation and Boltzmann transport, 4 runs (6 atoms, 14 bands): from 25 s (104 irreducible k-points) to 30 s (220 irreducible k-points) on 4 vCPUs (AMD EPYC), summing to 1.8 min.", "Together these used 33 vCPU-minutes."]}}